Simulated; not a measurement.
{"formula": "Y3IrO6", "space_group": "R-3", "property": "doping limits", "method": {"name": "r²SCAN supercells of the charged native defects, at one k-point, corrected for their size, and set against HSE06's band edges", "program": "VASP 6.6.1, with our DFT code for the band edges and the permittivity, and pydefect 0.10.1 for the correction", "known_error": "Where two crystals' limits differed by 0.75 eV or more, the one with the lower value had reached the higher measured carrier density in 26 of 26 p-type pairs, mostly against three oxides, and 36 of 47 n-type ones, and in wide gaps the limits can be too hopeful by 0.7 eV or more."}, "notes": ["The limits are from vacancies of Y, Ir and O; interstitial Y, Ir and O; the antisites O on Y, O on Ir, Y on O and Ir on O. Net charges are in brackets, with any spin. With its electrons paired, each is taken at its usual charges, or, if it has none, at growing charges of both signs, up to one that is too great for it, and beyond 4 only as far as its ions' full charges lead. Unpaired electrons are tried where one of those states has a level for them. A listed state needn't be the defect's stable one anywhere in the gap, and at a high charge may include carriers that the host traps beside it. The supercell has 60 atoms, and its images lie 9.7 Å apart. There, at one mean-value k-point, away from Γ, VASP relaxed 75 defect structures with PBEsol, and then, with r²SCAN, each defect's best at each charge that it held. A relaxation stops, often at its first step in the second functional, once it is predicted to gain under 4 meV more in the first or 8 meV in the second, and that gain is counted. One that runs out of steps may have up to 50 meV left. The size correction (after Kumagai and Oba) uses a static permittivity of 13.2 to 13.6 by axis.", "A limit is the Fermi level at which the first of these native defects costs nothing, and says nothing of whether a dopant dissolves or is shallow.", "The remaining notes are on the crystal's structure and ground state.", "In our tests on compounds of Rh, Ir, Pd, Pt or Au with oxygen or a halogen, the gap in r²SCAN was typically 30 to 50% narrower than HSE06's, which may itself be too wide.", "With spin–orbit coupling a gap in r²SCAN is usually too narrow, so it needn't be nearer the real one than the gap without."], "caution": "Some of these results are doubtful; see the notes after them.", "structure": {"cell": {"a": 9.669, "c": 9.996}, "sites": [["Y", "18f", 0.0464, 0.267, 0.1865], ["Ir", "3a", 0, 0, 0], ["Ir", "3b", 0, 0, 0.5], ["O", "18f", 0.0305, 0.197, 0.8939], ["O", "18f", 0.0366, 0.2094, 0.4017]], "relaxed_in": "r²SCAN", "starting_structure": "a calculated one from the Alexandria database"}, "values": {"host_band_gap_eV": 3.85, "p_type_limit_above_valence_band_eV": -1.2, "n_type_limit_below_conduction_band_eV": 2.7, "growth_for_these_limits": "the only one that competing phases leave", "are_only_lower_bounds": true}, "ground_state": {"method": "r²SCAN", "program": "our DFT code", "energy_above_hull_meV_per_atom": 78, "magnetic_order": "none"}, "notes_on_the_results": {"notes": ["Aligned by the mean electrostatic potential, HSE06's valence-band top lies 0.87 eV below r²SCAN's, and its conduction-band bottom 0.56 eV above r²SCAN's, whose gap is 2.42 eV with the supercell's settings. These values leave out spin–orbit coupling, which narrows the ground state's gap by 0.21 eV. In compounds of Ir, HSE06's gap may err either way, and the limits with it, which we haven't checked. The chemical potentials are bounded by the crystal's competing phases, calculated in our DFT code with r²SCAN at 0 K, and by O₂ at 1000 K and 1 bar, with free energies from CODATA and the NIST-JANAF tables. Any lower form of its own formula is ignored. These energies put the crystal 78 meV per atom above its competing phases of other formulas, so it is taken as level with them, which narrows the chemical potentials' range or fixes them. No growth is in equilibrium with so unstable a crystal. Its own atoms' chemical potentials are on average 0.08 eV higher than those that are used, and one element's may be many times that, which could shift a limit either way.", "p-type limit: −1.20 eV, counted from the valence-band top into the gap, and so inside the band. Only with the Fermi level there would interstitial Ir (3+) cost nothing. This is with chemical potentials, counted from the elements at 0 K, of −7.44 eV for Y, 0.00 eV for Ir and −1.49 eV for O, in equilibrium with elemental Ir, solid Y₂O₃ from the Materials Project and solid Y₂Ir₂O₇ from the Materials Project.", "In that growth, with the Fermi level at the valence-band top, the formation energies, in the order in which the donors would pin it, are 3.60 eV for interstitial Ir (3+), 4.02 eV for interstitial Y (3+), 3.58 eV for interstitial Y (2+, spin 1/2), 4.35 eV for interstitial Ir (2+, spin 1/2), 7.82 eV for Y on O (3+), 9.07 eV for Y on O (2+, spin 1/2), 5.59 eV for Ir on O (+) and 9.90 eV for Y on O (+). Where a defect costs more at a greater charge, by these energies it never takes that charge with the Fermi level in the gap. Interstitial Ir (3+) has 4 O at 2.06 to 2.09 Å and 1 Ir at 2.43 Å.", "n-type limit: 2.70 eV, counted from the conduction-band bottom into the gap. With the Fermi level there, the Ir vacancy (3−) costs nothing. This is in the same growth.", "In that growth, with the Fermi level at the conduction-band bottom, the formation energies, in the order in which the acceptors would pin it, are −8.11 eV for the Ir vacancy (3−), −11.15 eV for O on Ir (5−), −4.22 eV for the Y vacancy (2−, spin 1/2), −6.32 eV for the Y vacancy (3−), −4.10 eV for interstitial O (2−), −5.91 eV for O on Ir (3−), −7.72 eV for O on Y (4−, spin 1/2), −9.38 eV for O on Y (5−), −4.37 eV for O on Y (3−), 0.97 eV for Ir on O (4−, spin 1/2), 2.02 eV for Ir on O (3−), 3.46 eV for Ir on O (2−, spin 1/2), 4.74 eV for Ir on O (−) and 10.24 eV for Y on O (−). For Y on O (3−) there is only a rough estimate from PBEsol, by which it would pin the Fermi level later. Around the Ir vacancy (3−), its 6 nearest O (at first 2.07 Å away) move about 0.15 Å outwards.", "The O vacancy (2+), the O vacancy (+), O on Y (+), O on Ir (+), Y on O (5+), Y on O (4+), Ir on O (3+), Ir on O (2+), interstitial O (−), O on Y (−), O on Y (2−) and O on Ir (−) are left out, since each doesn't hold that charge here, and takes electrons from the valence band or from distant atoms. Whether a defect holds a charge was tested only in PBEsol or r²SCAN, so a state that is left out might be held with the Fermi level between r²SCAN's band edge and HSE06's. The p-type limit lies beyond r²SCAN's own band edge, so such a state could pin the Fermi level sooner. Ir on Y wasn't calculated, being neutral at the ions' usual charges. But such an added ion may take another charge, so a limit may be too hopeful. One of the runs for O on Ir (+) gave no usable energy, so a cheaper form may have been missed. Far inside a band, a charge state that wasn't calculated can form first. So may one that the defect doesn't hold at the band's edge. Such a limit can therefore be too hopeful, by up to about 1 eV.", "A self-trapped hole in the perfect crystal, which isn't counted here, costs nothing with the Fermi level 0.64 eV above the valence-band top, so by this method it pins the Fermi level there first."]}, "run_times": {"this_property": ["Our DFT code, r²SCAN single point (20 atoms, 54 k-points): 11 s on 4 vCPUs (Intel Xeon 6975P-C).", "Our DFT code, HSE06 single point with band energies (20 atoms, 54 k-points, bands at 1 k-point): 72 s on 16 vCPUs (AMD EPYC).", "Our DFT code, r²SCAN single point with band energies (20 atoms, 81 k-points, bands at 4 k-points): 7 s on 4 vCPUs (AMD EPYC).", "Our DFT code, r²SCAN DFPT Γ-point phonons, permittivity and Born charges with their ground state (20 atoms, 54 k-points, further k-points of its own for the field's response): 2.7 min on 4 vCPUs (Intel Xeon 6975P-C).", "pydefect, finite-size charge corrections, 96 runs: 2 to 4 s each on 4 vCPUs (AMD EPYC), summing to 4.2 min.", "Its runs, timed or not, include those on the perfect crystal, and any on an element, but not those behind its hull of competing phases."]}}